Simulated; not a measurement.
{"formula": "YNiB4", "space_group": "Cmmm", "property": "plasma frequency and Fermi velocity", "method": {"name": "r²SCAN", "program": "The DFT code and BoltzTraP2 26.3.1", "known_error": "In our tests on 28 metals, its plasma frequencies missed the measured ones by 13% in the median and were mostly too high, most of all in the magnets Fe and FeSn, at 1.7 and 2.6 times the measured."}, "notes": ["BoltzTraP2 interpolated the bands from 735 irreducible k-points. The sums over the Fermi surface are at 300 K, without spin–orbit coupling. The plasma frequency is Drude's, unscreened. All electrons are taken to have one mean free path λ, which isn't calculated. Correlations that make electrons heavier are left out."], "caution": "The crystal's structure or ground state is in some doubt; see the notes after the results.", "values": {"plasma_frequency_eV": 3.49, "rms_fermi_velocity_1e5_m_per_s": 3.59, "resistivity_times_mean_free_path_1e-16_ohm_m2": 16.4, "lowest_plasma_frequency_eV": 2.98, "highest_plasma_frequency_eV": 4.1, "resistivity_times_mean_free_path_along_best_axis_1e-16_ohm_m2": 12.2, "resistivity_times_mean_free_path_along_worst_axis_1e-16_ohm_m2": 21.5}, "structure": {"cell": {"a": 7.27, "b": 9.305, "c": 3.41}, "sites": [["Y", "4i", 0, 0.1996, 0], ["Ni", "4g", 0.3237, 0, 0], ["B", "4h", 0.128, 0, 0.5], ["B", "4j", 0, 0.4085, 0.5], ["B", "8q", 0.2228, 0.3454, 0.5]], "relaxed_in": "r²SCAN", "starting_structure": "a calculated one from the Alexandria database"}, "ground_state": {"method": "r²SCAN", "program": "dft", "energy_above_hull_meV_per_atom": 66, "magnetic_order": "none"}, "notes_on_the_results": {"notes": ["The plasma frequency is 4.10 eV along c, 3.31 along b and 2.98 along a, with a root mean square of 3.49. On their own k-mesh, these sums have 0.35 states per eV and atom at the Fermi level.", "The resistivity times λ is 12.2 × 10⁻¹⁶ Ω m² along c, 18.4 along b and 21.5 along a, with a harmonic mean of 16.4.", "The remaining notes are on the crystal's structure and ground state.", "The crystal lies 66 meV per atom above another structure of this formula, one from the Materials Project in space group I4/mmm."]}, "run_times": {"this_property": ["r²SCAN single point with band energies, 5 runs (12 atoms, 384 k-points): from 9 s (bands at 120 k-points) to 13 s (bands at 735 k-points) on 16 vCPUs (Intel Xeon), summing to 55 s.", "BoltzTraP2, band interpolation and Boltzmann transport, 3 runs (12 atoms, 5 bands): from 4 s (120 irreducible k-points) to 5 s (735 irreducible k-points) on 4 vCPUs (AMD EPYC), summing to 13 s.", "Together these used 16 vCPU-minutes."]}}